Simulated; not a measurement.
{"formula": "Cs2PbCrBr6", "space_group": "I4/mmm", "property": "effective masses", "method": {"name": "r²SCAN+U+rVV10 without spin–orbit coupling or phonons, as the bare bands' conductivity masses, averaged over each edge's carriers at 300 K", "program": "The DFT code and BoltzTraP2 26.3.1", "known_error": "Our tests don't cover masses that fail their checks, or that are from a gap under 0.1 eV."}, "notes": ["Values are capped at 50 mₑ. A heavier mass is only rough, and the interpolation's noise can make it far too light.", "These masses can depend strongly on the U, and with the same U two codes differed by a quarter in one of our tests. Real carriers in such a crystal may hop as small polarons, which are left out.", "The remaining notes are on the crystal's structure and ground state.", "In our tests on five chlorides and bromides, the gap in r²SCAN with a U was up to 1.5 eV too narrow.", "r²SCAN+U+rVV10 can choose the wrong magnetic order, or give one to a crystal that really has none.", "With a U, an order of the d orbitals can distort a crystal far more than it really does."], "caution": "Some of these results are doubtful; see the notes after them.", "values": {"electron_mass_mₑ": null, "hole_mass_mₑ": null}, "structure": {"cell": {"a": 7.976, "c": 10.986}, "sites": [["Cs", "4d", 0, 0.5, 0.25], ["Pb", "2a", 0, 0, 0], ["Cr", "2b", 0, 0, 0.5], ["Br", "4e", 0, 0, 0.2693], ["Br", "8h", 0.2611, 0.2611, 0]], "relaxed_in": "r²SCAN+U+rVV10 (U = 1 eV on Cr)", "starting_structure": "a calculated one from the Alexandria database"}, "ground_state": {"method": "r²SCAN+U+rVV10", "program": "dft", "energy_above_hull_meV_per_atom": 34, "magnetic_order": "antiferromagnetic", "kind_of_order_is_decided_in_this_method": false}, "notes_on_the_results": {"notes": ["Carrier masses, by BoltzTraP2 on the DFT code's bands in r²SCAN+U+rVV10 without spin–orbit coupling, whose gap is 0.08 eV. They are averaged over the carriers in all of a band edge's valleys at 300 K, with one relaxation time. The figures in these notes are only a guide, and aren't given as values.", "Electrons: 1.11 mₑ in the ab plane and 0.32 along c, with a harmonic mean of 0.60. Their density-of-states mass, with all bands and valleys, is 1.07 mₑ. At the edge's own wavevector, the next band of its spin lies 1.43 eV higher. Among the states within 0.1 eV of the edge, that vertical distance is no smaller.", "Holes: 0.27 mₑ in the ab plane and 54 along c, with a harmonic mean of 0.40. Their density-of-states mass, with all bands and valleys, is 0.84 mₑ. At the edge's own wavevector, the next band of its spin lies 1.57 eV lower. Among the states within 0.1 eV of the edge, that vertical distance falls to about 1.48 eV.", "The magnetic cell is twice as large as the crystal's primitive cell. That folds the bands, so the next band can be the same one, brought from another wavevector.", "With a gap under 0.1 eV the masses are unsure, since a slight error in the levels could close it, or change a light mass greatly.", "The remaining notes are on the crystal's structure and ground state.", "The crystal's relaxation began in space group Fm-3m with 10 atoms in the primitive cell, and didn't keep that symmetry.", "The magnetic order is undecided, since the lowest states are too close to rank with confidence. The spins lie 7.9 Å or more apart and hardly couple, so they would be paramagnetic at all but the lowest temperatures."]}, "run_times": {"this_property": ["r²SCAN+U+rVV10 single point with band energies, 6 runs (20 atoms, 150 k-points, spin-polarised): from 40 s (bands at 16 k-points) to 4.4 min (bands at 320 k-points) on 16 vCPUs (Intel Xeon), summing to 13 min.", "BoltzTraP2, band interpolation and Boltzmann transport (20 atoms, 4 bands, 469 irreducible k-points): 4 s on 4 vCPUs (AMD EPYC).", "Together these used 3.4 vCPU-hours."]}}